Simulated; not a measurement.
{"formula": "Mn2Pd3", "space_group": "I4/mmm", "property": "Bader charges", "method": {"name": "r²SCAN, with Bader's analysis of the density", "program": "our DFT code", "known_error": "In our tests on over 100 crystals, our DFT code's and VASP's mean charges of an element differed by 0.01 e in the median, and by about 0.3 e at most, in perchlorates, where our DFT code's match a calculation with all the electrons."}, "notes": ["Sites are numbered by element in the order of the structure's list, and are given only where an element's atoms differ by 0.05 e or more.", "A Bader charge is not an oxidation state: in a salt it's usually smaller, and in an alloy it also counts how the atoms share the space.", "Our own script averages the atoms' charges, and gives any maximum of the density on a bond between two like atoms of a non-metal or metalloid to those atoms.", "Electrons between the atoms, as in an electride, count as an atom's unless the density has a maximum there.", "The remaining notes are on the crystal's structure and ground state.", "r²SCAN can give a metal moments that are too large, or that the real one lacks, and can choose the wrong order.", "r²SCAN's large moments on Mn made several metals' volumes over 5% too large in our tests."], "structure": {"cell": {"a": 2.85, "c": 18.179}, "sites": [["Mn", "4e", 0, 0, 0.3997], ["Pd", "2a", 0, 0, 0], ["Pd", "4e", 0, 0, 0.1953]], "relaxed_in": "r²SCAN", "starting_structure": "a calculated one from the Alexandria database"}, "values": {"mean_charges_e": {"Mn": 0.82, "Pd": -0.55}, "charges_of_unlike_sites_e": {"Pd1": -0.74, "Pd2": -0.45}, "mean_basin_volumes_Å3": {"Mn": 11.2, "Pd": 17.2}}, "ground_state": {"method": "r²SCAN", "program": "our DFT code", "energy_above_hull_meV_per_atom": 18, "magnetic_order": "antiferromagnetic"}, "repeats": [{"of": "Bader's analysis", "report": ["The program critic2 divided VASP's r²SCAN density of our DFT code's structure among the atoms by Bader's method.", "Bader charges, in e, as each element's mean: Mn +0.81 and Pd −0.54.", "Where an element's atoms differ, their charges by site are: Pd1 −0.73 and Pd2 −0.44."]}], "run_times": {"this_property": ["Our DFT code, r²SCAN single point with Bader charges (10 atoms, 576 k-points, spin-polarised): 31 s on 16 vCPUs (AMD EPYC)."]}}